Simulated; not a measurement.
{"formula": "NaAgCu2Cl4", "space_group": "I-42m", "property": "orbital make-up of the electronic states", "method": {"name": "r²SCAN, with Löwdin's projections of the states", "program": "our DFT code", "known_error": "In our tests on 61 crystals, our DFT code and VASP agreed within 0.05 eV on a centre and 1 point on a share nine times in ten, but another choice of orbitals often changes a share by 10 to 60% of itself, and typically moves a centre by 0.1 eV, or by 0.3 for an early metal's d and 0.7 for a metal's p."}, "notes": ["Our DFT code projects the states on free atoms' orbitals, made orthogonal by Löwdin's method, and our own script averages over energy, so counts and shares are approximate.", "A shell's centre is the mean energy of the middle 80% of its filled states, over all its element's atoms, and its marks are the means around their 10% and 90% points. Its count includes its share of the bonds, so a formally empty shell has one too.", "Energies are from the valence-band top, and states are counted down to −12 eV, or −17 for Cl 3p. A shell may have gaps between its marks, so its centre is a mean and needn't be a level. Weight in a distant band can pull a mark far out, and the centre too.", "The shares of the highest filled and the lowest empty state are means over any states that are degenerate with them. Those within 0.3 eV can differ, since a flatter band nearby can outweigh that state.", "The remaining notes are on the crystal's structure and ground state.", "r²SCAN binds monovalent Cu in halides too weakly against divalent Cu and the metal, by 0.3 to 0.5 eV for each Cu atom in our tests against measurement. So it makes the real CuCl, CuBr and CuI unstable, and halides with less Cu too stable.", "r²SCAN puts Cu's and Ag's filled d levels too high, so such a compound's gap is typically 1 to 2 eV too narrow, and can close."], "caution": "Some of these results are doubtful; see the notes after them.", "values": {"filled_shells": {"Ag 4d": {"electrons_per_atom": 9.9, "centre_eV": -3.36, "lower_mark_eV": -5.2, "upper_mark_eV": -2.5}, "Cu 3d": {"electrons_per_atom": 9.9, "centre_eV": -0.73, "lower_mark_eV": -2.5, "upper_mark_eV": -0.2}, "Cl 3p": {"electrons_per_atom": 5.6, "centre_eV": -4.68, "lower_mark_eV": -5.8, "upper_mark_eV": -2.0}}, "shares_within_0.3_eV_of_the_valence_band_top_percent": {"Cu 3d": 80, "Cl 3p": 17, "Ag 4d": 1, "the rest": 2}, "shares_within_0.3_eV_of_the_conduction_band_bottom_percent": {"Cl 3p": 5, "Cu 3d": 1, "the rest": 93}, "shares_of_the_highest_filled_state_percent": {"Cu 3d": 76, "Cl 3p": 22, "Ag 4d": 2, "the rest": 1}, "shares_of_the_lowest_empty_state_percent": {"Cl 3p": 2, "the rest": 98}}, "structure": {"cell": {"a": 5.567, "c": 11.91}, "sites": [["Na", "2a", 0, 0, 0], ["Ag", "2b", 0, 0, 0.5], ["Cu", "4d", 0, 0.5, 0.25], ["Cl", "8i", 0.245, 0.245, 0.355]], "relaxed_in": "r²SCAN", "starting_structure": "a calculated one from the Alexandria database"}, "ground_state": {"method": "r²SCAN", "program": "our DFT code", "energy_above_hull_meV_per_atom": 76, "magnetic_order": "none"}, "notes_on_the_results": {"notes": ["The rest of the states lies in shells that aren't named, such as most elements' outer s, or in no orbital, as between the atoms. At the conduction-band bottom it is so large that the named shells are a poor description. Most metals' empty p shells aren't projected on, so their neighbours' counts and shares take in part of that weight."]}, "run_times": {"this_property": ["Our DFT code, r²SCAN single point with density of states (8 atoms, 5×5×5 k-mesh, 11×11×11 k-mesh for the density of states): 8 s on 16 vCPUs (AMD EPYC)."]}}